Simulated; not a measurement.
{"formula": "AgIn5Se4S4", "space_group": "P-42m", "property": "band gap under pressure", "method": {"name": "r²SCAN+rVV10, from cells of slightly less and more volume with the shape and atoms relaxed, at 0 K", "program": "dft", "known_error": "In our tests of r²SCAN on nine mostly stiff crystals without moments, the gap's dE/d ln V was on average 1.0 eV from the measured one and its dE/dP 7 meV per GPa, though a soft crystal's error per GPa can be many times that."}, "notes": ["The remaining notes are on the crystal's structure and ground state.", "r²SCAN+rVV10 puts Cu's and Ag's filled d levels too high, so such a compound's gap is typically 0.6 to 1.1 eV too narrow, and can close."], "caution": "Some of these results are doubtful; see the notes after them.", "structure": {"cell": {"a": 5.71, "c": 11.484}, "sites": [["Ag", "1a", 0, 0, 0], ["In", "1b", 0.5, 0.5, 0.5], ["In", "4m", 0, 0.5, 0.2566], ["Se", "4n", 0.2755, 0.2755, 0.1227], ["S", "4n", 0.2338, 0.2338, 0.6081]], "relaxed_in": "r²SCAN+rVV10", "starting_structure": "a calculated one, made by putting other elements into a structure from the Materials Project or the Crystallography Open Database and relaxing it with the learned potential PET-OMat"}, "values": {"gap_slope_with_pressure_meV_per_GPa": 19.4, "gap_slope_with_log_volume_eV": -0.65, "least_direct_gap_slope_with_log_volume_eV": -0.25, "hydrostatic_bulk_modulus_GPa": 33.7}, "ground_state": {"method": "r²SCAN+rVV10", "program": "dft", "energy_above_hull_meV_per_atom": 37, "band_gap_eV": 0.64, "magnetic_order": "none"}, "notes_on_the_results": {"notes": ["With 2% less and more volume (steps of 0.02 in ln V), and the shape and atoms relaxed, the pressure changes by +0.71 and −0.64 GPa, which is a bulk modulus of 33.7 GPa. Each 1% of volume changes a by 0.23% and c by 0.54%.", "The r²SCAN+rVV10 gap changes by +14 meV when squeezed and by −12 meV when stretched, so dE/d ln V is −0.65 eV and dE/dP is 19.4 meV per GPa.", "The least direct gap changes by +5 meV when squeezed and by −5 meV when stretched, so its dE/d ln V is −0.25 eV and its dE/dP is 7.4 meV per GPa.", "A slope of under 1 eV in the volume is within the method's error, so even its sign is unsure."]}, "run_times": {"this_property": ["r²SCAN+rVV10 relaxation in a fixed cell, 5 runs (14 atoms, 100 k-points): from 13 s (1 step) to 29 s (4 steps) on 16 vCPUs (AMD EPYC), summing to 1.9 min.", "r²SCAN+rVV10 single point with band energies, 3 runs (14 atoms, 64 k-points, bands at 47 k-points): 14 to 16 s each on 16 vCPUs (AMD EPYC), summing to 44 s.", "Together these used 42 vCPU-minutes."]}}